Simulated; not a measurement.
{"formula": "Sc4SbSe2", "space_group": "Cmcm", "property": "orbital make-up of the electronic states", "method": {"name": "r²SCAN, with Löwdin's projections of the states", "program": "our DFT code", "known_error": "In our tests on 61 crystals, our DFT code and VASP agreed within 0.05 eV on a centre and 1 point on a share nine times in ten, but another choice of orbitals often changes a share by 10 to 60% of itself, and typically moves a centre by 0.1 eV, or by 0.3 for an early metal's d and 0.7 for a metal's p."}, "notes": ["Our DFT code projects the states on free atoms' orbitals, made orthogonal by Löwdin's method, and our own script averages over energy, so counts and shares are approximate.", "A shell's centre is the mean energy of the middle 80% of its filled states, over all its element's atoms, and its marks are the means around their 10% and 90% points. Its count includes its share of the bonds, so a formally empty shell has one too.", "Energies are from the Fermi level, and states are counted down to −17 eV. A shell may have gaps between its marks, so its centre is a mean and needn't be a level. Weight in a distant band can pull a mark far out, and the centre too.", "Densities of states are of both spins, and are converged to about 5%, except beside narrow peaks and in dips. Those at the Fermi level are averaged over about 0.1 eV, so beside a steep edge they take in its tail.", "The rest of the states lies in shells that aren't named, such as most elements' outer s, or in no orbital, as between the atoms. Most metals' empty p shells aren't projected on, so their neighbours' counts and shares take in part of that weight.", "The d shell of Sc is wide enough to take in part of the neighbours' states, so its weight in the filled states and at the Fermi level can be too high.", "These states are calculated without spin–orbit coupling, which would split Sb 5p and Se 4p."], "structure": {"cell": {"a": 3.904, "b": 12.578, "c": 12.69}, "sites": [["Sc", "4a", 0, 0, 0], ["Sc", "4c", 0, 0.4341, 0.25], ["Sc", "8f", 0, 0.2675, 0.6245], ["Sb", "4c", 0, 0.1036, 0.25], ["Se", "8f", 0, 0.3645, 0.058]], "relaxed_in": "r²SCAN", "starting_structure": "a calculated one from the Alexandria database"}, "values": {"filled_shells": {"Sc 3d": {"electrons_per_atom": 2.0, "centre_eV": -2.26, "lower_mark_eV": -7.2, "upper_mark_eV": -0.2}, "Sb 5s": {"electrons_per_atom": 1.6, "centre_eV": -10.08, "lower_mark_eV": -10.5, "upper_mark_eV": -8.8}, "Sb 5p": {"electrons_per_atom": 4.0, "centre_eV": -3.21, "lower_mark_eV": -4.8, "upper_mark_eV": -2.2}, "Se 4p": {"electrons_per_atom": 4.7, "centre_eV": -5.26, "lower_mark_eV": -6.3, "upper_mark_eV": -4.1}}, "states_at_the_fermi_level_per_eV_per_atom": 0.61, "mean_states_per_eV_per_atom_in_ranges_from_the_fermi_level": {"−1.5 to 0 eV": 0.49, "−0.3 to 0 eV": 0.64, "0 to 0.3 eV": 0.58, "0 to 1.5 eV": 0.87}, "shares_at_the_fermi_level_percent": {"Sc 3d": 88, "Se 4p": 2, "Sb 5p": 1, "the rest": 9}, "states_at_the_fermi_level_per_eV_per_atom_of_its_element": {"Sc 3d": 0.94, "Sb 5s": 0.006, "Sb 5p": 0.054, "Se 4p": 0.043}}, "ground_state": {"method": "r²SCAN", "program": "our DFT code", "energy_above_hull_meV_per_atom": 65, "magnetic_order": "none"}, "notes_on_the_results": {"notes": ["Within 1.5 eV of the Fermi level the density of states, per eV and atom and averaged over about 0.1 eV, is highest (1.34) at the upper end of that range. Within 1.5 eV of the Fermi level it is lowest (0.064) at −1.30 eV."]}, "run_times": {"this_property": ["Our DFT code, r²SCAN single point with density of states (14 atoms, 300 k-points, 1,944-point k-mesh for the density of states): 83 s on 16 vCPUs (AMD EPYC)."]}}